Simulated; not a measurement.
{"formula": "Pb2NiNpO8", "space_group": "Cmmm", "property": "relaxed structure and formation energy", "method": {"name": "r²SCAN+U (U = 2.4 eV on Ni and 1 eV on Np)", "program": "dft", "known_error": "On 18 oxides and halides of Np and Pu in our tests, each left out of the fit of its elements' energies, it missed measured formation enthalpies by 0.04 eV per atom on average, but, partly against estimated enthalpies, it put some halides 0.05 to 0.27 too low."}, "notes": ["A learned potential took the relaxation's first steps, and DFT finished it. No distortion of lower symmetry was looked for, except any that an order of spins or orbitals brings, so the crystal may be unstable against one.", "The values with spin–orbit coupling rest on a further run, with no atom moved and the spins started along c. All the others leave it out. Without spin–orbit coupling, the formation energy of a compound of Pb or Bi is probably too low.", "The hull is built from a list of measured and predicted phases of these elements, in the same method. Most of those were relaxed by a learned potential and then loosely by DFT, which in a few left the potential's cell as it was.", "The energies of the metals with a U, and of O₂, F₂ and Cl₂, each have a shift that is fitted to measured formation enthalpies.", "A label such as O1 counts that element's sites, in the structure's order.", "The formation energy is relative to fcc Pb, Ni's fitted energy, Np's fitted energy and O₂'s fitted energy.", "Our list of phases has no other structure of this formula, so none was compared.", "The moments on neptunium are the spins alone, without the orbital moment, which opposes the spin and is usually as large or larger. The real moments on neptunium, and their order, may be quite different, or they may vanish.", "Neptunium has no stable isotope, so this crystal is radioactive.", "Its gap is called direct or indirect in the zone of the magnetic cell, which is twice as large as the crystal's primitive cell and folds its bands.", "The formation energy isn't corrected for spin–orbit coupling.", "In our tests on oxides, the gap in r²SCAN with a U missed measured ones by 0.5 eV on average, and was about as often too wide as too narrow.", "With spin–orbit coupling a gap in r²SCAN+U is usually too narrow, so it needn't be nearer the real one than the gap without.", "r²SCAN+U can choose the wrong magnetic order, or give one to a crystal that really has none."], "caution": "Some of these results are doubtful; see the notes after them.", "structure": {"cell": {"a": 7.054, "b": 7.083, "c": 6.457}, "sites": [["Pb", "4k", 0, 0, 0.241], ["Ni", "2b", 0.5, 0, 0], ["Np", "2c", 0.5, 0, 0.5], ["O", "4g", 0.2052, 0, 0], ["O", "4h", 0.1932, 0, 0.5], ["O", "8n", 0, 0.3158, 0.2609]], "relaxed_in": "r²SCAN+U (U = 2.4 eV on Ni and 1 eV on Np)", "before_relaxation": {"source": "a calculated one from the Alexandria database", "space_group": "Cmmm", "cell": {"a": 7.141, "b": 7.183, "c": 6.528}, "sites": [["Pb", "4k", 0, 0, 0.2415], ["Ni", "2b", 0.5, 0, 0], ["Np", "2c", 0.5, 0, 0.5], ["O", "4g", 0.2055, 0, 0], ["O", "4h", 0.1952, 0, 0.5], ["O", "8n", 0, 0.3173, 0.2627]]}}, "values": {"formation_energy_eV_per_atom": -1.657, "energy_above_hull_meV_per_atom": 47, "band_gap_eV": 1.59, "gap_is_direct": false, "least_direct_gap_eV": 1.73, "density_g_per_cm3": 8.63, "volume_Å3_per_atom": 13.44, "magnetic_order": "antiferromagnetic", "kind_of_order_is_decided_in_this_method": true, "net_moment_μB_per_formula_unit": 0.0, "band_gap_with_spin_orbit_eV": 1.41, "dimensions_of_bonding": 3, "is_polar": false, "nearest_neighbours_Å": {"Np–O": 2.02, "Ni–O": 2.08, "Pb–O": 2.13}, "neighbours": {"Pb": "6 O (2 at 2.13, 2 at 2.16 and 2 at 2.24 Å) [PbO₆ octahedron, angles 78 to 98°]", "Ni": "6 O (2 at 2.08 and 4 at 2.13 Å) [NiO₆ octahedron, angles 76 to 104°]", "Np": "6 O (4 at 2.02 and 2 at 2.16 Å) [NpO₆ octahedron, angles 80 to 100°]", "O1": "1 Ni at 2.08 Å and 2 Pb at 2.13 Å", "O2": "2 Pb at 2.16 Å and 1 Np at 2.16 Å", "O3": "1 Np at 2.02 Å, 1 Ni at 2.13 Å and 1 Pb at 2.24 Å"}, "shortest_distances_of_other_pairs_Å": {"Pb–Pb": 3.11, "Ni–Np": 3.23, "Pb–Ni": 3.85, "Pb–Np": 3.9}, "lowest_mixture_of_other_formulas": [{"formula": "PbNpO4", "space_group": "Pbcm", "share_of_atoms": 0.5, "formation_energy_eV_per_atom": -2.451, "structure_is_by_analogy": true}, {"formula": "PbNiO3", "space_group": "R3c", "share_of_atoms": 0.417, "formation_energy_eV_per_atom": -1.15, "structure_is_from": "the Materials Project"}, {"formula": "O2", "share_of_atoms": 0.083}], "energy_above_that_mixture_meV_per_atom": 47}, "notes_on_the_results": {"notes": ["Through its 6 O, Pb shares edges with 2 Pb, and corners with 4 Ni and 4 Np. Through its 6 O, Ni shares edges with 2 Np, and corners with 8 Pb. Through its 6 O, Np shares edges with 2 Ni, and corners with 8 Pb.", "Occupations of the d and f shells' natural orbitals, out of 1 for each spin, with U = 2.4 eV on Ni and 1 eV on Np: Ni, majority 1.00 × 2, 0.99 × 2, 0.98 and minority 1.00, 0.99 × 2, 0.14, 0.13; Np, majority 1.00, 0.42, 0.40, 0.27, 0.17, 0.12, 0.11 and minority 0.30, 0.29, 0.20, 0.17, 0.10, 0.09, 0.00. These 5f orbitals are found without spin–orbit coupling, which would mix them, so the real states are combinations of them.", "The electrons with a U may settle in several states, and this is the lowest that a search found in this cell."]}, "run_times": {"relaxation_and_ground_state": ["The learned potential PET-OMat, first guess at the structure, which DFT may not use (12 atoms): 6 s on 4 vCPUs (AMD EPYC).", "r²SCAN+U single point, 15 runs: from 14 s (12 atoms, 32 k-points, light settings) to 63 s (12 atoms, 256 k-points, spin-polarised) on 4 vCPUs (Intel Xeon), summing to 7.5 min.", "r²SCAN+U single point, 2 runs (spin-polarised): 27 s (12 atoms, 72 k-points) and 2.3 min (24 atoms, 128 k-points) on 16 vCPUs (Intel Xeon).", "r²SCAN+U search for the lowest filling of the orbitals, 2 runs (spin-polarised, light settings): 27 s (24 atoms, 8 k-points) and 42 s (12 atoms, 3×3×3 k-mesh) on 4 vCPUs (Intel Xeon).", "r²SCAN+U relaxation (12 atoms, 72 k-points, spin-polarised, 8 steps): 23 s on 16 vCPUs (AMD EPYC).", "r²SCAN+U single point with band energies, 3 runs (24 atoms, spin-polarised): from 26 s (16 k-points, bands at 14 k-points) to 1.9 min (128 k-points, bands at 93 k-points) on 16 vCPUs (Intel Xeon), summing to 4.3 min.", "r²SCAN+U+SOC single point with band energies, 2 runs (24 atoms, 16 k-points): 70 s (bands at 14 k-points) and 35 min (with a search for the band edges over many further k-points) on 16 vCPUs.", "Together these used 12 vCPU-hours."]}}